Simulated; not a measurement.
{"formula": "Y2AgGa", "space_group": "Amm2", "property": "electric field gradients and quadrupole couplings", "method": {"name": "r²SCAN", "program": "dft", "known_error": "In our tests on 74 crystals, none a known magnet or with a U, 83 quadrupole couplings lay typically 10% from the measured ones, but small ones can be far off, and in four salts with nearly degenerate d orbitals Fe's Mössbauer splittings were mostly 1.6 to 3 times too large."}, "notes": ["The gradients are for atoms at rest. Vzz is the tensor's principal value of largest size. A coupling is the size of eQVzz/h, for the isotope's tabulated quadrupole moment Q (Stone, IAEA, INDC(NDS)-0833, 2021). A site's number counts its element's sites in the structure's order.", "The gradients are those of the magnetic state, whose order, uneven filling of the orbitals or slight distortion can give a site a gradient or an asymmetry that the structure's symmetry forbids. Where it makes a site's atoms differ, the largest is given. An NQR line leaves out the hyperfine field of that order, which would split it."], "caution": "Some of these results are doubtful; see the notes after them.", "structure": {"cell": {"a": 4.54, "b": 3.794, "c": 11.24}, "sites": [["Y", "2a", 0, 0, 0], ["Y", "2b", 0.5, 0, 0.291], ["Ag", "2a", 0, 0, 0.718], ["Ga", "2b", 0.5, 0, 0.5649]], "relaxed_in": "r²SCAN", "starting_structure": "a guess, made by putting other elements into a known structure and scaling its cell"}, "values": {"sites": {"Y1": {"Vzz_1e21_V_per_m2": -2.48, "asymmetry": 0.65}, "Y2": {"Vzz_1e21_V_per_m2": 2.41, "asymmetry": 0.58}, "Ag": {"Vzz_1e21_V_per_m2": 10.7, "asymmetry": 0.04}, "Ga": {"Vzz_1e21_V_per_m2": 6.68, "asymmetry": 0.08, "Vzz_axis": "along b", "isotope": "69Ga", "quadrupole_coupling_size_MHz": 27.6, "highest_NQR_line_MHz": 13.8}}}, "ground_state": {"method": "r²SCAN", "program": "dft", "energy_above_hull_meV_per_atom": 48, "magnetic_order": "ferromagnetic", "kind_of_order_is_decided_in_this_method": false}, "notes_on_the_results": {"notes": ["By Löwdin's projections, Ga's p orbital along the axis of Vzz holds 0.80 electrons, and the two across it 1.00 each on average. These counts move charge from anions to cations, so they compare only between sites with like neighbours, and to about 0.03 electron. In our tests such counts followed large changes of a gradient, but not always those of about 10%.", "At Y1, Y2 and Ag, a coarser mesh of k-points may change the gradient by up to a quarter, or by 0.04 × 10²¹ V/m² where it is small.", "The remaining notes are on the crystal's structure and ground state.", "Another structure of this formula, one from the Materials Project in space group Fm-3m, lies 26 meV per atom below the crystal.", "The magnetic order is undecided, since the lowest states are too close to rank with confidence. DFT often gives a metal weak moments that the real one lacks, so this one's may not be real."]}, "run_times": {"this_property": ["r²SCAN single point with electric field gradients, 2 runs (4 atoms, spin-polarised): 1.9 min (4,320 k-points) and 5.8 min (9,996 k-points) on 16 vCPUs (Intel Xeon).", "r²SCAN single point (4 atoms, 2,160 k-points, spin-polarised): 98 s on 16 vCPUs (Intel Xeon).", "Together these used 2.5 vCPU-hours."]}}